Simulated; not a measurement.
{"formula": "SrLa2GeN", "space_group": "P4/mmm", "property": "orbital make-up of the electronic states", "method": {"name": "r²SCAN+rVV10, with Löwdin's projections of the states", "program": "our DFT code", "known_error": "In our tests on 61 crystals, our DFT code and VASP agreed within 0.05 eV on a centre and 1 point on a share nine times in ten, but another choice of orbitals often changes a share by 10 to 60% of itself, and typically moves a centre by 0.1 eV, or by 0.3 for an early metal's d and 0.7 for a metal's p."}, "notes": ["Our DFT code projects the states on free atoms' orbitals, made orthogonal by Löwdin's method, and our own script averages over energy, so counts and shares are approximate.", "A shell's centre is the mean energy of the middle 80% of its filled states, over all its element's atoms, and its marks are the means around their 10% and 90% points. Its count includes its share of the bonds, so a formally empty shell has one too.", "What a shell has below the lowest energy that is counted, as in the 2s bands of N, O and F, is left out, so its count can be short.", "Energies are from the Fermi level, and states are counted down to −12 eV, or −17 for Ge 4s. A shell may have gaps between its marks, so its centre is a mean and needn't be a level. Weight in a distant band can pull a mark far out, and the centre too.", "Densities of states are of both spins, and are converged to about 5%, except beside narrow peaks and in dips. Those at the Fermi level are averaged over about 0.1 eV, so beside a steep edge they take in its tail.", "The rest of the states lies in shells that aren't named, such as most elements' outer s, or in no orbital, as between the atoms. Most metals' empty p shells aren't projected on, so their neighbours' counts and shares take in part of that weight.", "The empty d shell of Sr is projected on for the shares, and not for the counts.", "The d shells of Sr and La are wide enough to take in part of the neighbours' states, so their weight in the filled states and at the Fermi level can be too high.", "The f shell of La is empty in the free atom, so its count is mixed in from other states, and its weight in the filled states and at the Fermi level depends much on the projection."], "values": {"filled_shells": {"La 5d": {"electrons_per_atom": 1.9, "centre_eV": -2.22, "lower_mark_eV": -5.1, "upper_mark_eV": -0.3}, "La 4f": {"electrons_per_atom": 0.2, "centre_eV": -2.22, "lower_mark_eV": -3.8, "upper_mark_eV": -0.6}, "Ge 4s": {"electrons_per_atom": 1.5, "centre_eV": -7.99, "lower_mark_eV": -8.2, "upper_mark_eV": -7.8}, "Ge 4p": {"electrons_per_atom": 3.4, "centre_eV": -1.86, "lower_mark_eV": -2.6, "upper_mark_eV": -1.3}, "N 2p": {"electrons_per_atom": 4.1, "centre_eV": -3.19, "lower_mark_eV": -4.2, "upper_mark_eV": -2.1}}, "states_at_the_fermi_level_per_eV_per_atom": 0.43, "mean_states_per_eV_per_atom_in_ranges_from_the_fermi_level": {"−1.5 to 0 eV": 0.29, "−0.3 to 0 eV": 0.35, "0 to 0.3 eV": 0.55, "0 to 1.5 eV": 0.94}, "shares_at_the_fermi_level_percent": {"La 5d": 67, "Sr 4d": 15, "La 4f": 7, "Ge 4p": 5, "N 2p": 1, "the rest": 4}, "states_at_the_fermi_level_per_eV_per_atom_of_its_element": {"Sr 4d": 0.32, "La 5d": 0.72, "La 4f": 0.08, "Ge 4s": 0.008, "Ge 4p": 0.12, "N 2p": 0.031}}, "structure": {"cell": {"a": 5, "c": 5.092}, "sites": [["Sr", "1a", 0, 0, 0], ["La", "2e", 0, 0.5, 0.5], ["Ge", "1c", 0.5, 0.5, 0], ["N", "1b", 0, 0, 0.5]], "relaxed_in": "r²SCAN+rVV10", "starting_structure": "a calculated one from the Alexandria database"}, "ground_state": {"method": "r²SCAN+rVV10", "program": "our DFT code", "energy_above_hull_meV_per_atom": 83, "magnetic_order": "none"}, "notes_on_the_results": {"notes": ["Within 1.5 eV of the Fermi level the density of states, per eV and atom and averaged over about 0.1 eV, is highest (1.51) at +1.20 eV. Within 1.5 eV of the Fermi level it is lowest (0.049) at −0.95 eV."]}, "run_times": {"this_property": ["Our DFT code, r²SCAN+rVV10 single point with density of states, 2 runs (5 atoms, 7×7×7 k-mesh, 13×13×13 k-mesh for the density of states): 31 to 33 s each on 4 vCPUs (Intel Xeon).", "Of these, the runs added for the analysis of the shells (methods run: r²SCAN+rVV10) used 2.1 vCPU-minutes.", "Of these, the runs added for the analysis of the Fermi level (methods run: r²SCAN+rVV10) used 2.2 vCPU-minutes.", "A calculation may also rest on runs that weren't added for it."]}}